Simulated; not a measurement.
{"formula": "CaAgHgCl5", "space_group": "C2/c", "property": "orbital make-up of the electronic states", "method": {"name": "r²SCAN+rVV10, with Löwdin's projections of the states", "program": "our DFT code", "known_error": "In our tests on 61 crystals, our DFT code and VASP agreed within 0.05 eV on a centre and 1 point on a share nine times in ten, but another choice of orbitals often changes a share by 10 to 60% of itself, and typically moves a centre by 0.1 eV, or by 0.3 for an early metal's d and 0.7 for a metal's p."}, "notes": ["Our DFT code projects the states on free atoms' orbitals, made orthogonal by Löwdin's method, and our own script averages over energy, so counts and shares are approximate.", "A shell's centre is the mean energy of the middle 80% of its filled states, over all its element's atoms, and its marks are the means around their 10% and 90% points. Its count includes its share of the bonds, so a formally empty shell has one too.", "Energies are from the valence-band top, and states are counted down to −12 eV, or −17 for Hg 5d and Cl 3p. A shell may have gaps between its marks, so its centre is a mean and needn't be a level. Weight in a distant band can pull a mark far out, and the centre too.", "The shares of the highest filled and the lowest empty state are means over any states that are degenerate with them. Those within 0.3 eV can differ, since a flatter band nearby can outweigh that state.", "The empty d shell of Ca is projected on for the shares, and not for the counts.", "The d shell of Ca is wide enough to take in part of the neighbours' states, so its weight in the filled states can be too high.", "These states are calculated without spin–orbit coupling, which would split Hg 5d.", "The remaining notes are on the crystal's structure and ground state.", "r²SCAN+rVV10 puts Cu's and Ag's filled d levels too high, so such a compound's gap is typically 1 to 2 eV too narrow, and can close."], "caution": "Some of these results are doubtful; see the notes after them.", "structure": {"cell": {"a": 10.41, "b": 9.875, "c": 10.285, "beta": 117.85}, "sites": [["Ag", "4e", 0, 0.0339, 0.25], ["Ca", "4c", 0.25, 0.25, 0], ["Hg", "4e", 0, 0.425, 0.25], ["Cl", "4e", 0, 0.7843, 0.25], ["Cl", "8f", 0.1104, 0.2185, 0.16], ["Cl", "8f", 0.1994, 0.4753, 0.4883]], "relaxed_in": "r²SCAN+rVV10", "starting_structure": "a calculated one from the Alexandria database"}, "values": {"filled_shells": {"Ag 4d": {"electrons_per_atom": 9.9, "centre_eV": -1.58, "lower_mark_eV": -3.3, "upper_mark_eV": -0.3}, "Hg 5d": {"electrons_per_atom": 9.9, "centre_eV": -5.81, "lower_mark_eV": -6.5, "upper_mark_eV": -4.0}, "Cl 3p": {"electrons_per_atom": 5.7, "centre_eV": -2.18, "lower_mark_eV": -4.0, "upper_mark_eV": -0.8}}, "shares_within_0.3_eV_of_the_valence_band_top_percent": {"Ag 4d": 49, "Cl 3p": 47, "Ca 3d": 1, "the rest": 2}, "shares_within_0.3_eV_of_the_conduction_band_bottom_percent": {"Cl 3p": 27, "Ag 4d": 2, "Hg 5d": 2, "Ca 3d": 1, "the rest": 68}, "shares_of_the_highest_filled_state_percent": {"Cl 3p": 54, "Ag 4d": 45, "the rest": 2}, "shares_of_the_lowest_empty_state_percent": {"Cl 3p": 24, "Ag 4d": 3, "Hg 5d": 2, "Ca 3d": 1, "the rest": 70}}, "ground_state": {"method": "r²SCAN+rVV10", "program": "our DFT code", "energy_above_hull_meV_per_atom": 89, "magnetic_order": "none"}, "notes_on_the_results": {"notes": ["The rest of the states lies in shells that aren't named, such as most elements' outer s, or in no orbital, as between the atoms. At the conduction-band bottom it is so large that the named shells are a poor description. Most metals' empty p shells aren't projected on, so their neighbours' counts and shares take in part of that weight."]}, "run_times": {"this_property": ["Our DFT code, r²SCAN+rVV10 single point with density of states, 2 runs (16 atoms, 48 k-points, 486-point k-mesh for the density of states): 53 to 64 s each on 16 vCPUs (Intel Xeon).", "Of these, the runs added for the analysis of the shells (methods run: r²SCAN+rVV10) used 14 vCPU-minutes.", "Of these, the runs added for the analysis of the band edges (methods run: r²SCAN+rVV10) used 17 vCPU-minutes.", "A calculation may also rest on runs that weren't added for it."]}}